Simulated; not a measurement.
{"material": "amorphous Zr₄₅La₂₃Ta₁₈Hf₁₄ oxide", "family": "amorphous high-κ oxides", "design": {"base": "Zr", "second": "La", "second_percent": 23, "third": "Hf", "third_percent": 14, "fourth": "Ta", "fourth_percent": 18, "nitrogen": 0}, "nominal_atomic_percent": {"Hf": 4.71, "La": 7.73, "O": 66.39, "Ta": 6.05, "Zr": 15.13}, "method": "One cell of this glass, which learned potentials quenched from the melt and DFT then relaxed. One cell's values scatter about the glass's. Springs kept the hot anions from pairing. So fast a quench leaves more disorder than a real glass has, and the composition may really crystallise or unmix. VASP then calculated the cells in r²SCAN+rVV10 at one k-point, without spin. A cell counts as relaxed if no force is over 0.15 eV/Å. A learned potential proposes how the ions follow a strain or a field, and directions in which it slides are pinned. That can leave one cell's modulus a fifth too high. The moduli are Voigt's averages, an upper bound. Neighbours are counted within 1.32 times the cation's usual distance to its three nearest anions, and their means are over the cations. The mean bond length averages each kind of bond's median. The formation energy is from the elements' crystals and molecules, whose runs had their own cutoff and k-meshes, with no correction. The electrons' responses are plain r²SCAN's. The spectrum is of independent electrons on a finer mesh, with the empty bands raised by HSE06's shift. Tauc's line is fitted where α is 30,000 to 200,000 per cm, and no gap is given where it ends well below the cells' lowest transitions. The index is at 633 nm, from ε∞ in a finite field, with that spectrum's dispersion.", "check_against_measurements": {"summary": "Against measurements on dense films and bulk glasses of oxides and oxynitrides, this method's mean error, and its root-mean-square error in a change, were: density 1% low and 5% (45 cases); Young's modulus 18% low and 21% (29 cases); index 1% high and 3% (34 cases); dielectric constant κ 3% low and 37% (76 cases); Tauc gap 13% low and 23% (31 cases, and 1 with no value). Over amorphous materials of all sorts, they were 1% high and 2% for 50 bond lengths, and 1% high and 13% for 53 coordination numbers. No formation energy or thermal conductivity was compared.", "properties": {"density": {"bar": "met", "least_change_taken_as_resolved": "12%"}, "Young's modulus": {"bar": "missed, with an error in a change of 21% (23% among films), against a bar of 11% and 64% for predicting no change", "least_change_taken_as_resolved": "26%"}, "refractive index": {"bar": "missed, with an error in a change of 4.1% among films, against a bar of 3.5% and 19% for predicting no change", "least_change_taken_as_resolved": "7%"}, "dielectric constant κ": {"bar": "missed, with an error in a change of 37% (45% among films), against a bar of 15% and 90% for predicting no change", "least_change_taken_as_resolved": "57%"}, "Tauc gap": {"bar": "missed, with an error in a change of 23%, against a bar of 9% and 39% for predicting no change", "least_change_taken_as_resolved": "26%"}, "mean bond length": {"bar": "missed, with an error in a change of 2.7% among films, against a bar of 2% and 22% for predicting no change", "least_change_taken_as_resolved": "4%"}, "mean coordination number": {"bar": "missed, with an error in a change of 13% (15% among films), against a bar of 10% and 69% for predicting no change", "least_change_taken_as_resolved": "17%"}}}, "known_limit": "In the comparison with measurements, five of nine films with much La or Zr had a calculated κ of 1.6 to 1.8 times the measured one, though two of LaLuO₃ had a third too little. So a rise in κ that comes from adding either may not be real.", "atoms_in_the_cell": {"Hf": 5, "La": 8, "O": 67, "Ta": 6, "Zr": 15}, "density_g_per_cm3": 6.736, "youngs_modulus_gpa": 83.009, "mean_coordination": 6.529, "mean_bond_length_angstrom": 2.219, "formation_energy_ev_per_atom": -3.578, "static_dielectric_constant": 22.38, "refractive_index": 2.118, "tauc_gap_ev": 4.968, "bulk_modulus_gpa": 91.174, "shear_modulus_gpa": 30.784, "electronic_dielectric_constant": 4.335, "hse06_gap_between_levels_at_gamma_ev": 4.613, "failures": [], "structure_from_the_learned_potential": {"cubic_cell_side_angstrom": 11.105, "positions_angstrom": {"Hf": [[3.636, 10.014, 1.492], [4.036, 7.139, 2.64], [0.549, 11.078, 6.976], [9.495, 6.21, 10.563], [5.634, 4.265, 2.917]], "La": [[3.969, 6.293, 6.737], [2.489, 2.681, 8.403], [9.259, 2.866, 8.636], [1.432, 8.118, 4.707], [9.01, 0.938, 4.6], [4.522, 9.848, 7.629], [9.014, 9.707, 8.687], [6.724, 8.124, 0.793]], "O": [[9.694, 10.897, 6.719], [8.393, 9.849, 1.051], [4.805, 2.442, 2.378], [7.74, 1.015, 11.059], [10.127, 7.831, 0.571], [1.719, 8.55, 10.363], [0.165, 10.256, 0.742], [3.94, 3.566, 10.326], [1.664, 1.849, 10.545], [2.106, 3.558, 1.2], [10.647, 2.294, 0.932], [3.438, 7.137, 4.572], [0.732, 5.257, 4.622], [5.753, 0.198, 6.024], [2.424, 8.66, 2.315], [6.207, 9.927, 9.786], [3.176, 10.939, 10.903], [2.279, 4.045, 6.314], [4.906, 1.014, 8.483], [9.509, 4.087, 10.813], [7.907, 7.611, 9.91], [10.129, 2.977, 4.46], [2.507, 0.711, 2.091], [7.878, 2.755, 6.478], [5.16, 5.745, 1.735], [6.429, 5.493, 7.008], [0.483, 1.996, 6.718], [5.319, 7.642, 8.247], [10.889, 4.528, 2.049], [0.27, 9.705, 8.484], [6.055, 5.615, 9.973], [7.572, 0.752, 8.273], [2.098, 0.348, 8.259], [2.403, 6.064, 8.322], [2.702, 8.522, 7.114], [3.682, 4.507, 3.805], [10.289, 4.422, 6.898], [0.228, 7.447, 6.57], [0.389, 3.562, 9.256], [5.642, 3.157, 4.979], [8.638, 6.06, 5.334], [0.088, 7.821, 2.872], [8.513, 1.869, 2.181], [4.471, 3.326, 7.093], [2.289, 6.206, 1.982], [6.718, 3.567, 1.052], [4.476, 8.275, 0.905], [8.359, 8.726, 3.911], [6.671, 2.972, 9.158], [8.581, 5.403, 8.67], [10.124, 10.915, 2.937], [6.08, 5.794, 4.43], [5.285, 1.59, 0.024], [10.222, 0.532, 9.853], [1.793, 2.734, 4.125], [7.64, 4.014, 3.428], [5.835, 8.236, 3.235], [5.819, 8.769, 5.764], [8.077, 7.757, 7.227], [10.423, 7.213, 8.917], [3.385, 1.366, 5.562], [6.919, 0.578, 3.718], [5.518, 10.632, 1.901], [0.478, 5.749, 10.989], [8.357, 5.868, 1.17], [3.711, 10.349, 3.884], [1.058, 10.558, 5.113]], "Ta": [[0.309, 3.654, 5.595], [0.476, 3.675, 0.032], [6.902, 6.665, 8.486], [6.367, 0.641, 9.748], [5.771, 3.864, 10.502], [3.659, 3.206, 5.272]], "Zr": [[9.745, 6.413, 7.112], [1.616, 4.59, 2.912], [3.297, 1.931, 0.642], [6.039, 1.903, 6.947], [5.668, 10.178, 4.167], [2.238, 0.665, 4.047], [1.34, 7.676, 8.47], [6.551, 1.351, 1.811], [7.437, 4.45, 5.413], [1.002, 7.562, 0.952], [9.663, 0.533, 0.832], [7.114, 7.519, 4.903], [8.962, 3.966, 1.789], [1.154, 10.738, 10.159], [9.685, 9.038, 2.403]]}}, "structure_relaxed_by_dft": {"cubic_cell_side_angstrom": 11.088, "positions_angstrom": {"Hf": [[3.628, 9.985, 1.476], [4.033, 7.118, 2.633], [0.524, 11.036, 6.974], [9.487, 6.197, 10.552], [5.644, 4.254, 2.923]], "La": [[3.975, 6.254, 6.718], [2.508, 2.657, 8.377], [9.237, 2.844, 8.625], [1.427, 8.084, 4.71], [8.994, 0.924, 4.612], [4.506, 9.833, 7.615], [8.963, 9.697, 8.7], [6.732, 8.048, 0.813]], "O": [[9.652, 10.835, 6.699], [8.384, 9.846, 1.038], [4.771, 2.43, 2.394], [7.719, 1.016, 11.035], [10.109, 7.817, 0.581], [1.734, 8.546, 10.363], [0.158, 10.243, 0.74], [3.912, 3.572, 10.302], [1.634, 1.856, 10.552], [2.103, 3.562, 1.198], [10.625, 2.321, 0.982], [3.439, 7.117, 4.57], [0.735, 5.255, 4.634], [5.773, 0.192, 6.006], [2.424, 8.631, 2.321], [6.207, 9.933, 9.714], [3.185, 10.944, 10.88], [2.241, 3.988, 6.304], [4.876, 1.048, 8.443], [9.507, 4.071, 10.793], [7.907, 7.616, 9.895], [10.121, 2.971, 4.408], [2.503, 0.691, 2.083], [7.882, 2.729, 6.448], [5.17, 5.726, 1.722], [6.444, 5.495, 6.981], [0.422, 1.968, 6.708], [5.3, 7.623, 8.245], [10.881, 4.572, 2.044], [0.243, 9.693, 8.507], [6.06, 5.624, 9.976], [7.571, 0.788, 8.259], [2.083, 0.343, 8.248], [2.402, 6.049, 8.292], [2.673, 8.532, 7.111], [3.685, 4.518, 3.802], [10.215, 4.409, 6.852], [0.223, 7.455, 6.581], [0.4, 3.563, 9.217], [5.646, 3.148, 4.977], [8.651, 6.079, 5.309], [0.082, 7.804, 2.873], [8.502, 1.847, 2.177], [4.46, 3.381, 7.063], [2.301, 6.185, 1.965], [6.707, 3.547, 1.084], [4.481, 8.245, 0.904], [8.321, 8.748, 3.888], [6.651, 2.988, 9.172], [8.573, 5.405, 8.673], [10.131, 10.911, 2.942], [6.103, 5.773, 4.41], [5.271, 1.629, 0.017], [10.21, 0.584, 9.845], [1.806, 2.727, 4.11], [7.648, 3.985, 3.43], [5.814, 8.203, 3.239], [5.793, 8.751, 5.764], [8.057, 7.749, 7.213], [10.417, 7.199, 8.919], [3.407, 1.341, 5.539], [6.901, 0.588, 3.705], [5.501, 10.61, 1.88], [0.484, 5.736, 10.956], [8.338, 5.845, 1.161], [3.708, 10.321, 3.867], [1.061, 10.515, 5.122]], "Ta": [[0.301, 3.639, 5.588], [0.482, 3.667, 0.017], [6.887, 6.653, 8.479], [6.341, 0.677, 9.716], [5.744, 3.875, 10.524], [3.655, 3.192, 5.243]], "Zr": [[9.728, 6.412, 7.112], [1.61, 4.589, 2.911], [3.29, 1.936, 0.661], [6.026, 1.915, 6.902], [5.664, 10.151, 4.153], [2.228, 0.639, 4.035], [1.341, 7.668, 8.474], [6.54, 1.338, 1.804], [7.488, 4.445, 5.395], [1.002, 7.546, 0.96], [9.639, 0.548, 0.829], [7.107, 7.512, 4.906], [8.981, 3.926, 1.799], [1.153, 10.745, 10.149], [9.682, 9.044, 2.396]]}}, "run_times": ["melt and quench on the learned potential PET-MAD-S 1.6 (with VASP's single points, to correct its pressure), 6 runs (101 to 104 atoms): 6,495 to 7,102 s each on 4 vCPUs (AMD EPYC).", "r²SCAN+rVV10 relaxation in VASP, 6 runs (101 to 104 atoms): 397 to 2,379 s each on 16 vCPUs (AMD EPYC, Intel Xeon).", "r²SCAN response to a field in VASP, 4 runs (101 atoms): 1,597 to 4,111 s each on 16 vCPUs (AMD EPYC, Intel Xeon).", "r²SCAN+rVV10 force constants in VASP, 4 runs (101 atoms): 1,123 to 2,086 s each on 16 vCPUs (AMD EPYC).", "r²SCAN+rVV10 elastic constants in VASP, 6 runs (101 to 104 atoms): 1,604 to 3,780 s each on 16 vCPUs (AMD EPYC, Intel Xeon).", "HSE06 levels in VASP, 4 runs (101 atoms): 355 to 494 s each on 16 vCPUs (AMD EPYC, Intel Xeon).", "r²SCAN optical spectrum in VASP, 4 runs (101 atoms): 712 to 1,283 s each on 16 vCPUs (AMD EPYC, Intel Xeon)."]}